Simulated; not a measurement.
{"formula": "SiO2", "space_group": "C2/c", "property": "spin–orbit splittings at the band edges", "method": {"name": "r²SCAN with spin–orbit coupling", "program": "dft", "known_error": "In our tests on 11 semiconductors with no atom heavier than tellurium, r²SCAN's split-off energies were typically 5% under the measured ones (in Carrier and Wei, arXiv:cond-mat/0403409), while its gaps are usually too narrow, and its spin splittings have had only one test against measurement (Sakano et al., arXiv:1205.3005)."}, "notes": ["The bands, and so the gap, were made self-consistent with spin–orbit coupling, with no atom moved.", "The crystal has an inversion, which with time reversal keeps every level twofold, so no band's spins are split.", "Coordinates of k are in the reciprocal axes of the conventional cell.", "The remaining notes are on the crystal's structure and ground state.", "A crystal with this formula and space group has been made, but this one began from another, predicted structure, and needn't have the same arrangement of atoms.", "The gap in r²SCAN is typically 20 to 30% too narrow, by our tests."], "caution": "The crystal's structure or ground state is in some doubt; see the notes after the results.", "structure": {"cell": {"a": 10.801, "b": 8.565, "c": 5.103, "beta": 114.14}, "sites": [["Si", "8f", 0.1574, 0.1004, 0.866], ["O", "4c", 0.25, 0.25, 0], ["O", "4e", 0, 0.8485, 0.25], ["O", "8f", 0.19, 0.0354, 0.6045]], "relaxed_in": "r²SCAN", "starting_structure": "a calculated one from the Open Quantum Materials Database"}, "values": {"r²SCAN_gap_without_the_coupling_eV": 6.43, "r²SCAN_gap_with_the_coupling_eV": 6.43, "valence_top_at": "zone-boundary point k = (0.5, 0.5, −0.5)", "conduction_bottom_at": "Γ", "valence_spin_splitting_meV": 0, "valence_spin_splitting_coefficient_α_eV_Å": 0, "conduction_spin_splitting_meV": 0, "conduction_spin_splitting_coefficient_α_eV_Å": 0}, "measured": ["Measured on SiO2 (phase not stated): band gap 9.0 eV (indirect).", "Measured on SiO2 (amorphous, fused silica): band gap 9.0 eV (298 K).", "Measured on SiO2 (quartz, P3121): band gap 9.0 eV (approximate)."], "ground_state": {"method": "r²SCAN", "program": "dft", "energy_above_hull_meV_per_atom": 19, "magnetic_order": "none"}, "notes_on_the_results": {"notes": ["Without the coupling, neither edge is a threefold level that lies clear of the other bands, so no split-off energy is given.", "The remaining notes are on the crystal's structure and ground state.", "The crystal's relaxation moved far from the starting structure.", "The crystal lies 19 meV per atom above another structure of this formula, a measured one (COD 9005017) in space group P3_221."]}, "run_times": {"this_property": ["r²SCAN+SOC single point with band energies (12 atoms, 45 k-points, with a search for the band edges over many further k-points): 6 s on 16 vCPUs (Intel Xeon)."]}}